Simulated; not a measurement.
{"formula": "Sr2Ag3Al", "space_group": "Cm", "property": "relaxed structure and formation energy", "method": {"name": "r²SCAN", "program": "dft", "known_error": "On alloys and other crystals with few anions or none in our tests, it missed measured formation enthalpies by 0.05 eV per atom and volumes by 1.5% on average. Its competing phases and elements may have used any of our builds. Put on one zero, their energies agreed within 0.13 meV per atom in nine of ten, but about one magnetic run in fifty ended in another state."}, "notes": ["A learned potential took the relaxation's first steps, and DFT finished it. No distortion of lower symmetry was looked for, except any that an order of spins or orbitals brings, so the crystal may be unstable against one.", "The hull is built from a list of measured and predicted phases of these elements, in the same method. Most of those were relaxed by a learned potential and then loosely by DFT, which in a few left the potential's cell as it was.", "In our tests the cohesive energies of 22 transition metals missed by 0.4 eV per atom on average, and a compound carries its elements' errors in proportion.", "The states at the Fermi level are averaged over about 0.1 eV.", "A label such as Sr1 counts that element's sites, in the structure's order.", "The formation energy is relative to fcc Sr (ferromagnetic in r²SCAN, unlike the real metal; the moments lower that metal by about 8 meV per Sr atom), fcc Ag and fcc Al.", "Our list of phases has no other structure of this formula, so none was compared."], "structure": {"cell": {"a": 11.052, "b": 4.834, "c": 7.824, "beta": 133.27}, "sites": [["Sr", "2a", 0, 0, 0], ["Sr", "2a", 0.1042, 0, 0.6074], ["Ag", "2a", 0.3757, 0, 0.564], ["Ag", "2a", 0.4041, 0, 0.205], ["Ag", "2a", 0.7127, 0, 0.0377], ["Al", "2a", 0.7243, 0, 0.4046]], "relaxed_in": "r²SCAN", "before_relaxation": {"source": "a calculated one from the Alexandria database", "space_group": "Cm", "cell": {"a": 11.235, "b": 4.823, "c": 7.859, "beta": 132.97}, "sites": [["Sr", "2a", 0, 0, 0], ["Sr", "2a", 0.1039, 0, 0.6099], ["Ag", "2a", 0.3757, 0, 0.5677], ["Ag", "2a", 0.4085, 0, 0.2072], ["Ag", "2a", 0.7133, 0, 0.0377], ["Al", "2a", 0.7242, 0, 0.405]]}}, "values": {"formation_energy_eV_per_atom": -0.268, "energy_above_hull_meV_per_atom": 25, "cohesive_energy_eV_per_atom": 2.9, "band_gap_eV": 0.0, "states_at_fermi_level_per_eV_per_atom": 0.61, "unenhanced_sommerfeld_coefficient_mJ_per_K2_per_mol_of_atoms": 1.43, "density_g_per_cm3": 5.74, "volume_Å3_per_atom": 25.36, "magnetic_order": "none", "dimensions_of_bonding": 3, "is_polar": true, "nearest_neighbours_Å": {"Ag–Al": 2.71, "Sr–Ag": 3.24}, "neighbours": {"Sr1": "9 Ag at 3.24 to 3.60 Å, 3 Al (2 at 3.35 and 1 at 3.40 Å) and 4 Sr (1 at 3.95, 2 at 4.00 and 1 at 4.05 Å)", "Sr2": "9 Ag at 3.24 to 3.62 Å, 3 Al (1 at 3.32 and 2 at 3.61 Å) and 4 Sr (1 at 3.95, 2 at 4.00 and 1 at 4.05 Å)", "Ag1": "2 Al at 2.71 Å, 2 Ag at 2.95 and 3.03 Å and 6 Sr at 3.24 to 3.60 Å", "Ag2": "1 Al at 2.72 Å, 3 Ag (2 at 2.87 and 1 at 3.03 Å) and 6 Sr at 3.33 to 3.56 Å", "Ag3": "1 Al at 2.78 Å, 3 Ag (2 at 2.87 and 1 at 2.95 Å) and 6 Sr at 3.24 to 3.62 Å", "Al": "4 Ag (2 at 2.71, 1 at 2.72 and 1 at 2.78 Å) and 6 Sr at 3.32 to 3.61 Å"}, "lowest_mixture_of_other_formulas": [{"formula": "SrAg", "space_group": "Pnma", "share_of_atoms": 0.333, "formation_energy_eV_per_atom": -0.289, "structure_is_from": "the Materials Project"}, {"formula": "SrAg2", "space_group": "Imma", "share_of_atoms": 0.333, "formation_energy_eV_per_atom": -0.287, "structure_is_from": "the Materials Project"}, {"formula": "SrAg2Al3", "space_group": "P6/mmm", "share_of_atoms": 0.333, "formation_energy_eV_per_atom": -0.302, "structure_is_from": "Alexandria"}], "energy_above_that_mixture_meV_per_atom": 25}, "notes_on_the_results": {"notes": ["The relaxed crystal is itself among the listed phases, one from Alexandria.", "No lower state came from starting with parallel spins."]}, "run_times": {"relaxation_and_ground_state": ["The learned potential PET-MAD, first guess at the structure, which DFT may not use (6 atoms): 13 s on 4 vCPUs (Intel Xeon).", "r²SCAN single point, 5 runs (6 atoms): from 12 s (240 k-points, light settings) to 34 s (576 k-points) on 4 vCPUs (AMD EPYC), summing to 2.0 min.", "r²SCAN relaxation, 2 runs (6 atoms): 7 s (256 k-points, 4 steps) and 29 s (576 k-points, 5 steps) on 16 vCPUs (AMD EPYC).", "r²SCAN single point with band energies (6 atoms, 320 k-points, bands at 368 k-points): 16 s on 16 vCPUs (AMD EPYC).", "Together these used 23 vCPU-minutes."]}}